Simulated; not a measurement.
{"formula": "YAu2(SO4)4", "space_group": "C2/m", "property": "relaxed structure and formation energy", "method": {"name": "r²SCAN", "program": "dft", "known_error": "On oxides and halides in our tests, it missed measured formation enthalpies by 0.07 eV per atom and volumes by 1% on average. Its competing phases and elements may have used any of our builds. Put on one zero, their energies agreed within 0.13 meV per atom in nine of ten, but about one magnetic run in fifty ended in another state."}, "notes": ["A learned potential took the relaxation's first steps, and DFT finished it. No distortion of lower symmetry was looked for, except any that an order of spins or orbitals brings, so the crystal may be unstable against one.", "The values with spin–orbit coupling rest on a further run, with no atom moved and the spins started along c. All the others leave it out.", "The hull is built from a list of measured and predicted phases of these elements, in the same method. Most of those were relaxed by a learned potential and then loosely by DFT, which in a few left the potential's cell as it was.", "In our tests the cohesive energies of 22 transition metals missed by 0.4 eV per atom on average, and a compound carries its elements' errors in proportion.", "A label such as Au1 counts that element's sites, in the structure's order.", "Our list of phases has no other structure of this formula, so none was compared.", "r²SCAN can choose the wrong magnetic order, or give one to a crystal that really has none."], "caution": "Some of these results are doubtful; see the notes after them.", "values": {"formation_energy_eV_per_atom": -1.432, "energy_above_hull_meV_per_atom": 16, "cohesive_energy_eV_per_atom": 4.4, "band_gap_eV": 0.78, "gap_is_direct": false, "least_direct_gap_eV": 0.87, "density_g_per_cm3": 4.51, "volume_Å3_per_atom": 13.87, "magnetic_order": "ferromagnetic", "kind_of_order_is_decided_in_this_method": false, "net_moment_μB_per_formula_unit": 1.0, "formation_energy_with_spin_orbit_eV_per_atom": -1.436, "band_gap_with_spin_orbit_eV": 0.74, "dimensions_of_bonding": 3, "is_polar": false, "nearest_neighbours_Å": {"S–O": 1.45, "Au–O": 2.0, "Y–O": 2.38}, "neighbours": {"Y": "8 O (4 at 2.38 and 4 at 2.39 Å) [YO₈ cube]", "Au1": "4 O at 2.14 Å [AuO₄ square, angles 82 to 98°]", "Au2": "4 O at 2.00 Å [AuO₄ square, angles 84 to 96°]", "S": "4 O at 1.45 to 1.53 Å", "O1 and O3": "1 S at 1.48 to 1.53 Å and 1 Au at 2.00 to 2.14 Å (S–O–Au 117 to 122°)", "O2 and O4": "1 S at 1.45 to 1.46 Å and 1 Y at 2.38 to 2.39 Å"}, "lowest_mixture_of_other_formulas": [{"formula": "AuSO4", "space_group": "Pbca", "share_of_atoms": 0.522, "formation_energy_eV_per_atom": -0.924, "structure_is_from": "the Materials Project"}, {"formula": "Y2(SO4)3", "space_group": "Pbcn", "share_of_atoms": 0.246, "formation_energy_eV_per_atom": -2.321, "structure_is_from": "the Materials Project"}, {"formula": "Y2S6O21", "space_group": "P-1", "share_of_atoms": 0.21, "formation_energy_eV_per_atom": -1.872, "structure_is_by_analogy": true}, {"formula": "O2", "space_group": "C2/m", "share_of_atoms": 0.022, "formation_energy_eV_per_atom": -0.028, "structure_is_from": "the Materials Project"}], "energy_above_that_mixture_meV_per_atom": 16}, "structure": {"cell": {"a": 8.845, "b": 8.86, "c": 8.578, "beta": 108.41}, "sites": [["Y", "2a", 0, 0, 0], ["Au", "2c", 0, 0, 0.5], ["Au", "2d", 0, 0.5, 0.5], ["S", "8j", 0.1724, 0.2509, 0.7435], ["O", "8j", 0.0238, 0.3496, 0.6801], ["O", "8j", 0.1409, 0.1581, 0.8699], ["O", "8j", 0.1873, 0.1582, 0.605], ["O", "8j", 0.1863, 0.1548, 0.1968]], "relaxed_in": "r²SCAN", "before_relaxation": {"source": "a guess, made by putting other elements into another crystal's structure, and relaxing or resizing it with learned potentials", "space_group": "C2/m", "cell": {"a": 8.953, "b": 8.87, "c": 8.863, "beta": 111.71}, "sites": [["Y", "2a", 0, 0, 0], ["Au", "2c", 0, 0, 0.5], ["Au", "2d", 0, 0.5, 0.5], ["S", "8j", 0.1601, 0.2499, 0.747], ["O", "8j", 0.0124, 0.3479, 0.6755], ["O", "8j", 0.1328, 0.1564, 0.8692], ["O", "8j", 0.1746, 0.154, 0.6115], ["O", "8j", 0.1945, 0.1592, 0.1926]]}}, "notes_on_the_results": {"notes": ["Another state ties with parallel spins, which are shown by convention.", "The lowest orders that were compared lie within 1 meV per magnetic atom of each other, so in this method the crystal would order only below about 10 K, if at all, unless other pairs of spins couple more strongly.", "Through its 8 O, Y shares corners with 8 S. Through its 4 O, each Au shares corners with 4 S. Through its 4 O, S shares corners with 2 Y and 2 Au.", "The formation energy is relative to hcp Y (ferromagnetic in r²SCAN, unlike the real metal; the moments lower that metal by about 40 meV per Y atom), fcc Au, orthorhombic S₈ and O₂ molecules.", "The magnetic order is undecided, since the lowest states are too close to rank with confidence.", "The gap depends on the order: in r²SCAN and on the same k-points, another state, with opposed spins and no net moment, has a gap that is 0.08 eV wider.", "The band gap runs from the top of the valence bands at the zone-boundary point k = (1, 0, −0.5) in the majority spin to the bottom of the conduction bands at a point near k = (0, 0.48, 0.5) in the other. The least direct gap within one spin lies at the zone-boundary point k = (0.5, 0.5, −0.5). Here k is in the reciprocal axes of the conventional cell.", "Without a U, the gap in r²SCAN of a compound with moments on an open d shell can be several times too narrow."]}, "run_times": {"relaxation_and_ground_state": ["The learned potential PET-MAD, first guess at the structure, which DFT may not use (23 atoms): 15 s on 4 vCPUs (AMD EPYC).", "r²SCAN single point, 2 runs (23 atoms): 14 s (64 k-points, light settings) and 35 s (32 k-points, spin-polarised) on 4 vCPUs (AMD EPYC).", "r²SCAN single point, 13 runs (spin-polarised): from 9 s (23 atoms, 72 k-points, light settings) to 60 s (46 atoms, 72 k-points) on 16 vCPUs (AMD EPYC), summing to 4.6 min.", "r²SCAN relaxation (23 atoms, 144 k-points, spin-polarised, 12 steps): 65 s on 16 vCPUs (AMD EPYC).", "r²SCAN single point with band energies, 3 runs (23 atoms, spin-polarised): from 8 s (45 k-points, bands at 18 k-points) to 40 s (144 k-points, bands at 129 k-points) on 16 vCPUs (AMD EPYC), summing to 73 s.", "r²SCAN+SOC single point with band energies (23 atoms, 45 k-points, bands at 18 k-points): 1.9 min on 16 vCPUs (AMD EPYC).", "Together these used 2.4 vCPU-hours."]}}